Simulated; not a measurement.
{"formula": "Na3NbS4", "space_group": "Fdd2", "property": "surface energy and band edges", "of": {"face": "(0 1 0)", "terminations": ["S, with NaS3 at 1.27 Å beneath it as cut", "S, with S at 0.30 Å, S at 0.78 Å and Na at 1.04 Å beneath it as cut"]}, "method": {"name": "r²SCAN on a slab, with HSE06 for the band edges that are marked so", "program": "dft", "known_error": "In our tests on ten faces, ionisation energies were on average 0.4 eV off in HSE06 and 0.8 in r²SCAN, and up to 1.1 and 1.7 too low (MgO), and seven faces' affinities 0.3 and 0.4 eV off on average, and up to 0.9 and 1.2; the surface energy is untested."}, "notes": ["The band edges are the crystal's own, and leave out the face's states in the gap, which either side may hold.", "The cut isn't flat, but goes round some atoms.", "The cut breaks 14.9 Na–S (2.81 to 3.39 Å) bonds per nm², for the two new faces together.", "The slab's two sides differ, so its energy and stress are their means, and any pair of numbers is in the order of the terminations.", "The slab is bare and stoichiometric. A learned potential (PET-OMat) chose its cut and starting positions, from which r²SCAN relaxed it, with its middle held. A reconstruction may have been missed.", "The remaining notes are on the crystal's structure and ground state.", "The gap in r²SCAN is typically 20 to 30% too narrow, by our tests."], "structure": {"cell": {"a": 27.14, "b": 28.484, "c": 7.907}, "sites": [["Na", "8a", 0, 0, 0], ["Na", "8a", 0, 0, 0.4836], ["Na", "16b", 0.0029, 0.2467, 0.0143], ["Na", "16b", 0.0261, 0.3771, 0.7277], ["Na", "16b", 0.0938, 0.1442, 0.366], ["Na", "16b", 0.1101, 0.3437, 0.1552], ["Na", "16b", 0.1209, 0.4725, 0.2219], ["Nb", "16b", 0.0105, 0.1147, 0.7974], ["Nb", "16b", 0.1233, 0.007, 0.293], ["S", "16b", -0.0005, 0.3446, 0.0532], ["S", "16b", 0.0504, 0.1586, 0.9959], ["S", "16b", 0.0547, 0.0487, 0.7443], ["S", "16b", 0.0564, 0.0536, 0.2486], ["S", "16b", 0.0645, 0.4062, 0.4069], ["S", "16b", 0.0753, 0.2869, 0.7444], ["S", "16b", 0.0833, 0.2497, 0.2959], ["S", "16b", 0.0962, 0.4359, 0.8888]], "relaxed_in": "r²SCAN", "starting_structure": "a calculated one from the Materials Project", "slab": {"atoms": 128, "thickness_A": 28.5, "surface_cell": {"a": 7.91, "b": 14.13, "gamma": 106.2}}}, "values": {"mean_surface_energy_J_per_m2": 0.28, "ionisation_energy_eV": [6.53, 6.37], "electron_affinity_eV": [3.96, 3.8], "ionisation_energy_hse06_eV": [6.91, 6.74], "electron_affinity_hse06_eV": [3.72, 3.56], "filled_surface_states_above_valence_top_eV": 0.28, "mean_tensile_surface_stress_averaged_over_directions_N_per_m": 0.3, "outer_atoms_move_out_from_slab_middle_A": [{"S": -0.04}, {"S": -0.07}]}, "ground_state": {"method": "r²SCAN", "program": "dft", "energy_above_hull_meV_per_atom": 0, "magnetic_order": "none"}, "run_times": {"this_property": ["The learned potential PET-OMat, first guess at the structure, which DFT may not use (64 atoms): 13 s on 4 vCPUs (Intel Xeon).", "The learned potential PET-OMat, screening and relaxations of candidate slabs, 4 runs: from 3.8 min (at most 128 atoms, 1 face) to 19 min (at most 200 atoms, 7 faces) on 16 vCPUs, summing to 34 min.", "r²SCAN relaxation in a fixed cell, 7 runs (cell with vacuum): from 95 s (64 atoms, 6 k-points, 6 steps) to 6.3 min (192 atoms, 3 k-points, 8 steps) on 16 vCPUs (Intel Xeon), summing to 21 min.", "r²SCAN single point, 14 runs: from 17 s (64 atoms, 2 k-points, cell with vacuum) to 5.3 min (192 atoms, 6 k-points, cell with vacuum) on 16 vCPUs (Intel Xeon), summing to 24 min.", "r²SCAN single point with band energies, 4 runs: from 27 s (64 atoms, 12 k-points, bands at 1 k-point) to 15 min (192 atoms, 6 k-points, bands at 10 k-points, cell with vacuum) on 16 vCPUs (Intel Xeon), summing to 30 min.", "HSE06 single point with band energies (64 atoms, 3 k-points, bands at 1 k-point): 86 s on 32 vCPUs (Intel Xeon).", "HSE06 single point, 2 runs (64 atoms, 2 k-points, cell with vacuum): 72 s to 2.8 min each on 16 vCPUs (Intel Xeon).", "Together these used 31 vCPU-hours.", "These runs were for 4 cuts of its faces together."]}}